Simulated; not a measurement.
{"series": "Core levels after adsorption of the fluorocarbons on bare anatase TiO₂(101)", "what_changes": "the carbon frame", "about": "These values are gathered from the members' own records, and the series may have further members that aren't given here. A pair of members is compared in the methods that have both. The methods disagree on it if two put it in opposite orders, each by more than any stated margin, and it's otherwise too close to tell if one is within that margin. Signs are counted likewise. A percentage is null where the mean size is within the margin. Agreement between methods doesn't show that they're right.", "quantities": [{"quantity": "F 1s binding energy from the clean face's vacuum level, in eV", "methods_and_checks": ["Plane-wave PAW DFT in VASP 6.6.1, as the difference of total energies with and without a core hole, corrected on a surface for the hole's periodic images. Each functional takes the same structure, which r²SCAN+rVV10 in our DFT code relaxed, mostly from a learned potential's proposal. Each element's binding energies are tied to one measured line, so the functionals' agreement on their size shows little, and it's their changes between members that test them. The runs have a frozen core, and on our test molecules r²SCAN's 2p shifts of Al, Si, P and S were on average 6 to 7% larger than all-electron PySCF's, by up to 0.6 eV, and some metals' were off by as large a share or more. A small shift whose initial- and final-state parts nearly cancel can be off by a larger one. A member with unlike atoms of an element gives the sort that its note names. Unless the quantity names an element, that atom can be of another element from one member to the next, as the one that binds comes first. Outside metals each face has its own zero, its vacuum level, so a change of binding energy between faces includes that of their potentials, and spectra wouldn't show it as it stands. Members can differ in their site and coverage, and their own records have the known errors."], "members": [{"member": "C4F6", "note": "1s of F in C4F6, bonded to C, and to Ti of the surface; its sort is unchecked against measurements", "r²SCAN": 693.31, "HSE06": 693.4, "PBEsol": 693.19}, {"member": "C4F8", "note": "1s of F in C4F8, bonded to C, and to Ti of the surface; its sort is unchecked against measurements", "r²SCAN": 694.03, "HSE06": 694.11, "PBEsol": 693.88}], "agreement": {"margin": 0.1, "all methods": {"on_each_member's_sign": {"agree": 2, "disagree": 0}, "on_each_pair's_order": {"agree": 1, "disagree": 0}}, "HSE06 against r²SCAN": {"on_each_member's_sign": {"agree": 2, "disagree": 0}, "on_each_pair's_order": {"agree": 1, "disagree": 0}, "mean_difference": 0.085, "mean_absolute_difference_as_percent_of_the_mean_size": 0.0, "mean_absolute_difference_in_changes_between_members_as_percent_of_their_mean_size": 1.4}, "PBEsol against r²SCAN": {"on_each_member's_sign": {"agree": 2, "disagree": 0}, "on_each_pair's_order": {"agree": 1, "disagree": 0}, "mean_difference": -0.135, "mean_absolute_difference_as_percent_of_the_mean_size": 0.0, "mean_absolute_difference_in_changes_between_members_as_percent_of_their_mean_size": 4.2}}}, {"quantity": "shift of the named atom's line from the free molecule's, in eV", "methods_and_checks": ["Plane-wave PAW DFT in VASP 6.6.1, as the difference of total energies with and without a core hole, corrected on a surface for the hole's periodic images. Each functional takes the same structure, which r²SCAN+rVV10 in our DFT code relaxed, mostly from a learned potential's proposal. Each element's binding energies are tied to one measured line, so the functionals' agreement on their size shows little, and it's their changes between members that test them. The runs have a frozen core, and on our test molecules r²SCAN's 2p shifts of Al, Si, P and S were on average 6 to 7% larger than all-electron PySCF's, by up to 0.6 eV, and some metals' were off by as large a share or more. A small shift whose initial- and final-state parts nearly cancel can be off by a larger one. A member with unlike atoms of an element gives the sort that its note names. Unless the quantity names an element, that atom can be of another element from one member to the next, as the one that binds comes first. Outside metals each face has its own zero, its vacuum level, so a change of binding energy between faces includes that of their potentials, and spectra wouldn't show it as it stands. Members can differ in their site and coverage, and their own records have the known errors."], "members": [{"member": "C4F6", "note": "1s of F in C4F6, bonded to C, and to Ti of the surface; counted from free C4F6's F bonded to C (the mean of 2 such atoms, at 693.71 eV in r²SCAN); its sort is unchecked against measurements", "r²SCAN": -0.4, "HSE06": -0.37, "PBEsol": -0.51}, {"member": "C4F8", "note": "1s of F in C4F8, bonded to C, and to Ti of the surface; counted from free C4F8's F bonded to C; its sort is unchecked against measurements", "r²SCAN": -0.69, "HSE06": -0.65, "PBEsol": -0.8}], "agreement": {"margin": 0.1, "all methods": {"on_each_member's_sign": {"agree": 2, "disagree": 0}, "on_each_pair's_order": {"agree": 1, "disagree": 0}}, "HSE06 against r²SCAN": {"on_each_member's_sign": {"agree": 2, "disagree": 0}, "on_each_pair's_order": {"agree": 1, "disagree": 0}, "mean_difference": 0.035, "mean_absolute_difference_as_percent_of_the_mean_size": 6.4, "mean_absolute_difference_in_changes_between_members_as_percent_of_their_mean_size": 3.4}, "PBEsol against r²SCAN": {"on_each_member's_sign": {"agree": 2, "disagree": 0}, "on_each_pair's_order": {"agree": 1, "disagree": 0}, "mean_difference": -0.11, "mean_absolute_difference_as_percent_of_the_mean_size": 20.2, "mean_absolute_difference_in_changes_between_members_as_percent_of_their_mean_size": 0.0}}}, {"quantity": "C 1s binding energy from the clean face's vacuum level, in eV", "methods_and_checks": ["Plane-wave PAW DFT in VASP 6.6.1, as the difference of total energies with and without a core hole, corrected on a surface for the hole's periodic images. Each functional takes the same structure, which r²SCAN+rVV10 in our DFT code relaxed, mostly from a learned potential's proposal. Each element's binding energies are tied to one measured line, so the functionals' agreement on their size shows little, and it's their changes between members that test them. The runs have a frozen core, and on our test molecules r²SCAN's 2p shifts of Al, Si, P and S were on average 6 to 7% larger than all-electron PySCF's, by up to 0.6 eV, and some metals' were off by as large a share or more. A small shift whose initial- and final-state parts nearly cancel can be off by a larger one. A member with unlike atoms of an element gives the sort that its note names. Unless the quantity names an element, that atom can be of another element from one member to the next, as the one that binds comes first. Outside metals each face has its own zero, its vacuum level, so a change of binding energy between faces includes that of their potentials, and spectra wouldn't show it as it stands. Members can differ in their site and coverage, and their own records have the known errors."], "members": [{"member": "C4F6", "note": "1s of C in C4F6, bonded to 2 C and F; its sort is unchecked against measurements", "r²SCAN": 293.51, "HSE06": 293.72, "PBEsol": 293.38}, {"member": "C4F8", "note": "1s of C in C4F8, bonded to 2 F and 2 C; its sort is unchecked against measurements", "r²SCAN": 296.39, "HSE06": 296.67, "PBEsol": 296.19}], "agreement": {"margin": 0.1, "all methods": {"on_each_member's_sign": {"agree": 2, "disagree": 0}, "on_each_pair's_order": {"agree": 1, "disagree": 0}}, "HSE06 against r²SCAN": {"on_each_member's_sign": {"agree": 2, "disagree": 0}, "on_each_pair's_order": {"agree": 1, "disagree": 0}, "mean_difference": 0.245, "mean_absolute_difference_as_percent_of_the_mean_size": 0.1, "mean_absolute_difference_in_changes_between_members_as_percent_of_their_mean_size": 2.4}, "PBEsol against r²SCAN": {"on_each_member's_sign": {"agree": 2, "disagree": 0}, "on_each_pair's_order": {"agree": 1, "disagree": 0}, "mean_difference": -0.165, "mean_absolute_difference_as_percent_of_the_mean_size": 0.1, "mean_absolute_difference_in_changes_between_members_as_percent_of_their_mean_size": 2.4}}}, {"quantity": "shift from the substrate's own line, of a surface atom that the species has changed, in eV", "methods_and_checks": ["Plane-wave PAW DFT in VASP 6.6.1, as the difference of total energies with and without a core hole, corrected on a surface for the hole's periodic images. Each functional takes the same structure, which r²SCAN+rVV10 in our DFT code relaxed, mostly from a learned potential's proposal. Each element's binding energies are tied to one measured line, so the functionals' agreement on their size shows little, and it's their changes between members that test them. The runs have a frozen core, and on our test molecules r²SCAN's 2p shifts of Al, Si, P and S were on average 6 to 7% larger than all-electron PySCF's, by up to 0.6 eV, and some metals' were off by as large a share or more. A small shift whose initial- and final-state parts nearly cancel can be off by a larger one. A member with unlike atoms of an element gives the sort that its note names. Unless the quantity names an element, that atom can be of another element from one member to the next, as the one that binds comes first. Outside metals each face has its own zero, its vacuum level, so a change of binding energy between faces includes that of their potentials, and spectra wouldn't show it as it stands. Members can differ in their site and coverage, and their own records have the known errors."], "members": [{"member": "C4F6", "note": "2p3/2 of surface Ti bonded to 5 O, and to F of the species; its own record has a doubt; its sort is unchecked against measurements. Its energy was slow to settle, probably as electrons drifted into a level that the hole pulls down, so every functional's value may include some or all of that transfer.", "HSE06": -0.12, "PBEsol": -0.08}, {"member": "C4F8", "note": "2p3/2 of surface Ti bonded to 5 O, and to F of the species; its sort is unchecked against measurements", "r²SCAN": -0.08, "HSE06": -0.13, "PBEsol": -0.08}]}]}